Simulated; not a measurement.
{"material": "Ta(110) on NaTaO₃(120) (orthorhombic perovskite structure)", "family": "metal films on oxides and halides", "design": {"metal": "Ta(110)", "substrate": "NaTaO3(120)"}, "interface": "Ta(110) on NaTaO₃(120) (orthorhombic perovskite structure)", "metal_structure": "bcc", "model": "A clean film on a clean face, at 0 K. It is strained to a common cell with at least six of its atoms to a layer, and never to a smaller one or a multiple of that, even where the two lattices match, so it usually meets the face at many different sites. The work of adhesion is the work to part them, or twice the metal's surface energy if that is less. The contact angle follows from it by the Young–Dupré equation.", "method": "r²SCAN+rVV10 with PAW at 450 eV, in the DFT code. The learned potential PET-MAD searched for the face's reconstruction and the film's placing, and DFT relaxed the lowest that it found, with the ceramic's lower half held and the film's outer layers rigid. There is no dipole correction. Each material's crystal and surface energy, and an insulator's band edges, were calculated once beforehand, and aren't among this design's timed runs.", "check_against_measurements": {"summary": "The work of adhesion was compared with published wetting, mostly read at second hand (Harding 1970, Ogino 1973, Li 1992, Gladkikh 2015, and others). Nearly all is of liquid drops, whose works were divided by 0.78, the median ratio of the liquids' measured tensions to the calculated surface energies. On 46 pairs, changes were 0.73 J/m² off, against 0.84 for predicting none, but changes of substrate alone were no better than predicting none, and Fe, Co and Ni on silica came out about 1 J/m² too low. So the least change is supported only for a change of metal. A single contact angle, fitted to all pairs, does better, at 0.60. Pairs that reacted in the laboratory were left out, though some are allowed here, such as Ti on MgO. The angle was not scored, and the height and the barrier are unchecked. Three pairs that were found later, on Y₂O₃ and BaTiO₃, were missed by 0.4 to 0.6 J/m², and leave those figures nearly as they are. Only 16 of the listed crystals were compared, so the rest are unchecked, as are films of Sb, Bi and compounds.", "properties": {"work of adhesion": {"bar": "missed, with an error in a change of 0.73 J/m² where at most 0.45 was allowed, and 73% of signs right where 80% were needed", "least_change_taken_as_resolved": "0.8 J/m²"}}, "failed": {"a work of adhesion's change between two substrates": "an error in a change of 0.68 J/m², against a bar of 0.45 and 0.60 for predicting no change"}}, "warnings": ["A barrier below about 1 eV may be no barrier at all, since r²SCAN's Fermi level stops near its own conduction edge, which lies up to 0.8 eV below HSE06's.", "There is no Hubbard U, and no spin unless the metal is a magnet, so electrons that pass to the oxide's cations are poorly described."], "caution": "Some of these results are doubtful; see the notes after them.", "work_of_adhesion_J_per_m2": 1.97, "work_to_part_J_per_m2": 1.97, "work_to_part_before_sides_relax_J_per_m2": 4.33, "work_to_part_by_PET_MAD_J_per_m2": 1.53, "given_back_as_sides_relax_J_per_m2": {"film": 0.16, "ceramic": 2.2}, "contact_angle_degrees": 108, "metal_surface_energy_J_per_m2": 2.86, "ceramic_surface_energy_mean_of_both_faces_J_per_m2": 1.39, "first_layer_above_highest_ceramic_atom_angstrom": 1.26, "first_layer_to_nearest_ceramic_atom": {"Ta–O": {"least_angstrom": 2.01, "mean_angstrom": 2.33, "film_atoms": 10, "film_atoms_near_the_least": 8, "near_means_within_angstrom": 0.35}, "Ta–Na": {"least_angstrom": 2.91, "mean_angstrom": 3.51, "film_atoms": 10, "film_atoms_near_the_least": 5, "near_means_within_angstrom": 0.35}, "Ta–Ta": {"least_angstrom": 2.73, "mean_angstrom": 3.36, "film_atoms": 10, "film_atoms_near_the_least": 3, "near_means_within_angstrom": 0.35}}, "in_the_top_angstrom_of_a_cell_of_the_bare_face": "2 O and 2 Na", "area_angstrom2": 73.1, "film_principal_strains": [0.0182, -0.0646], "angle_as_laid_between_film_shortest_in_plane_bond_and_face_shortest_repeat_degrees": 0.0, "k_mesh": [5, 2, 1], "electron_barrier_with_HSE06_edges_eV": -0.11, "ceramic_HSE06_gap_on_its_mesh_eV": 4.28, "barrier_range_over_the_middle_atoms_eV": 0.73, "barrier_definition": "The bulk's HSE06 conduction edge, lined up on the electrostatic potential at the slab's middle atoms, less the slab's r²SCAN+rVV10 Fermi level. The range is the span of those atoms' line-ups. That span is between single sites of a thin, relaxed slab, and isn't the mean's error. In 173 test designs the innermost atoms alone moved the mean by at most about 0.25 eV.", "bulk_HSE06_and_r2SCAN_edges_seconds_on_16_CPUs": 293, "crystals": ["NaTaO₃ is indexed in Pnma, with a = 5.504 Å, b = 7.742 Å, c = 5.435 Å, as DFT relaxed it. It started from the Crystallography Open Database's entry 2310716, which PET-MAD relaxed first."], "structure_relaxed_by_PET_MAD": {"cell_angstrom": [[0.0, 5.435, 0.0], [-13.458, 0.0, 0.0], [0.0, 0.0, 29.53]], "elements": ["O", "O", "Na", "O", "Ta", "Ta", "O", "Na", "O", "O", "O", "O", "Na", "O", "Ta", "Ta", "O", "Na", "O", "O", "O", "O", "Na", "O", "Ta", "Ta", "O", "Na", "O", "O", "O", "O", "Na", "O", "Ta", "Ta", "O", "Na", "O", "O", "O", "O", "Na", "O", "Ta", "Ta", "O", "Na", "O", "O", "O", "O", "Na", "O", "Ta", "Ta", "O", "Na", "O", "O", "Ta", "Ta", "Ta", "Ta", "Ta", "Ta", "Ta", "Ta", "Ta", "Ta", "Ta", "Ta", "Ta", "Ta", "Ta", "Ta", "Ta", "Ta", "Ta", "Ta", "Ta", "Ta", "Ta", "Ta", "Ta", "Ta", "Ta", "Ta", "Ta", "Ta", "Ta", "Ta", "Ta", "Ta", "Ta", "Ta", "Ta", "Ta", "Ta", "Ta"], "positions_angstrom": [[-0.742, 2.778, 5.554], [-7.505, 2.394, 5.5], [-2.934, 2.764, 6.199], [-9.87, 4.863, 6.743], [-6.6, 2.755, 6.979], [-13.196, 2.761, 7.012], [-3.122, 0.544, 6.775], [-9.676, 2.643, 6.118], [-5.266, 4.085, 6.868], [-11.685, 1.618, 7.057], [-12.685, 4.512, 7.476], [-5.806, 1.216, 7.7], [-1.227, 0.015, 8.257], [-7.878, 3.179, 8.258], [-4.254, 5.406, 8.034], [-10.954, 5.404, 8.044], [-0.876, 2.278, 8.396], [-7.748, 0.028, 8.475], [-3.192, 3.898, 8.657], [-9.702, 1.158, 8.953], [-10.445, 3.878, 9.247], [-3.39, 1.219, 9.373], [-12.334, 2.703, 10.043], [-5.603, 4.974, 9.793], [-2.276, 2.718, 9.986], [-9.039, 2.717, 9.982], [-12.241, 0.422, 9.888], [-5.39, 2.648, 10.107], [-1.087, 4.294, 10.298], [-7.465, 1.576, 10.545], [-8.142, 4.291, 10.788], [-1.152, 1.558, 11.074], [-10.213, 5.394, 11.256], [-3.438, 3.1, 11.431], [-13.376, 0.041, 11.318], [-6.632, 5.415, 11.325], [-9.946, 2.295, 11.606], [-3.296, 5.453, 11.394], [-12.198, 4.024, 12.002], [-5.236, 1.191, 12.259], [-5.901, 3.858, 12.431], [-12.329, 1.343, 12.501], [-7.894, 2.74, 12.936], [-0.953, 5.054, 13.139], [-11.227, 2.773, 13.163], [-4.482, 2.754, 13.172], [-7.641, 0.34, 13.097], [-0.842, 2.75, 13.166], [-9.91, 4.251, 13.466], [-2.839, 1.776, 13.746], [-3.622, 4.466, 13.712], [-10.232, 1.584, 14.469], [-5.682, 5.463, 14.226], [-12.305, 3.247, 14.682], [-8.939, 0.105, 14.473], [-2.273, 0.111, 14.441], [-5.114, 2.534, 15.071], [-12.34, 0.013, 14.243], [-7.892, 7.073, 15.478], [-0.618, 1.007, 15.62], [-9.739, 4.563, 17.092], [-7.101, 5.704, 16.936], [-9.749, 1.851, 16.68], [-6.999, 3.039, 16.697], [-4.27, 4.128, 16.813], [-1.649, 5.035, 17.047], [-4.338, 6.837, 16.788], [-1.66, 2.339, 16.918], [-12.341, 3.483, 16.678], [-12.48, 6.196, 17.054], [-11.05, 5.412, 19.332], [-8.384, 6.497, 19.256], [-11.048, 2.684, 19.261], [-8.301, 3.783, 19.266], [-5.639, 4.884, 19.241], [-3.014, 5.989, 19.285], [-5.693, 2.169, 19.173], [-3.006, 3.267, 19.261], [-0.271, 4.322, 19.314], [-0.311, 1.613, 19.287], [-9.709, 4.608, 21.7], [-7.018, 5.695, 21.7], [-9.709, 1.891, 21.7], [-7.018, 2.978, 21.7], [-4.326, 4.065, 21.7], [-1.634, 5.152, 21.7], [-4.326, 6.782, 21.7], [-1.634, 2.434, 21.7], [-12.401, 3.521, 21.7], [-12.401, 6.239, 21.7], [-11.055, 5.424, 24.03], [-8.363, 6.51, 24.03], [-11.055, 2.706, 24.03], [-8.363, 3.793, 24.03], [-5.672, 4.88, 24.03], [-2.98, 5.967, 24.03], [-5.672, 2.163, 24.03], [-2.98, 3.25, 24.03], [-0.289, 4.337, 24.03], [-0.289, 1.619, 24.03]]}, "structure_relaxed_by_DFT": {"cell_angstrom": [[0.0, 5.435, 0.0], [-13.458, 0.0, 0.0], [0.0, 0.0, 29.53]], "elements": ["O", "O", "Na", "O", "Ta", "Ta", "O", "Na", "O", "O", "O", "O", "Na", "O", "Ta", "Ta", "O", "Na", "O", "O", "O", "O", "Na", "O", "Ta", "Ta", "O", "Na", "O", "O", "O", "O", "Na", "O", "Ta", "Ta", "O", "Na", "O", "O", "O", "O", "Na", "O", "Ta", "Ta", "O", "Na", "O", "O", "O", "O", "Na", "O", "Ta", "Ta", "O", "Na", "O", "O", "Ta", "Ta", "Ta", "Ta", "Ta", "Ta", "Ta", "Ta", "Ta", "Ta", "Ta", "Ta", "Ta", "Ta", "Ta", "Ta", "Ta", "Ta", "Ta", "Ta", "Ta", "Ta", "Ta", "Ta", "Ta", "Ta", "Ta", "Ta", "Ta", "Ta", "Ta", "Ta", "Ta", "Ta", "Ta", "Ta", "Ta", "Ta", "Ta", "Ta"], "positions_angstrom": [[-0.742, 2.778, 5.554], [-7.505, 2.394, 5.5], [-2.934, 2.764, 6.199], [-9.87, 4.863, 6.743], [-6.6, 2.755, 6.979], [-13.196, 2.761, 7.012], [-3.122, 0.544, 6.775], [-9.676, 2.643, 6.118], [-5.266, 4.085, 6.868], [-11.685, 1.618, 7.057], [-12.685, 4.512, 7.476], [-5.806, 1.216, 7.7], [-1.227, 0.015, 8.257], [-7.878, 3.179, 8.258], [-4.254, 5.406, 8.034], [-10.954, 5.404, 8.044], [-0.876, 2.278, 8.396], [-7.748, 0.028, 8.475], [-3.192, 3.898, 8.657], [-9.702, 1.158, 8.953], [-10.445, 3.878, 9.247], [-3.39, 1.219, 9.373], [-12.334, 2.703, 10.043], [-5.603, 4.974, 9.793], [-2.276, 2.718, 9.986], [-9.039, 2.717, 9.982], [-12.241, 0.422, 9.888], [-5.39, 2.648, 10.107], [-1.087, 4.294, 10.298], [-7.465, 1.576, 10.545], [-8.153, 4.291, 10.763], [-1.164, 1.552, 11.058], [-10.219, 5.398, 11.266], [-3.435, 3.121, 11.41], [-13.368, 0.044, 11.322], [-6.643, 5.414, 11.337], [-9.94, 2.278, 11.588], [-3.31, 5.451, 11.384], [-12.211, 4.002, 11.944], [-5.223, 1.178, 12.234], [-5.905, 3.832, 12.41], [-12.319, 1.337, 12.473], [-7.902, 2.739, 12.981], [-0.937, 5.045, 13.109], [-11.217, 2.798, 13.137], [-4.48, 2.746, 13.164], [-7.646, 0.294, 13.083], [-0.816, 2.748, 13.158], [-9.968, 4.303, 13.423], [-2.816, 1.786, 13.698], [-3.646, 4.49, 13.693], [-10.207, 1.619, 14.394], [-5.7, 5.455, 14.193], [-12.369, 3.216, 14.611], [-8.964, 0.13, 14.499], [-2.259, 0.107, 14.399], [-5.105, 2.506, 15.028], [-12.327, 0.017, 14.213], [-7.874, 7.074, 15.442], [-0.622, 0.932, 15.586], [-9.738, 4.563, 17.022], [-7.055, 5.694, 16.912], [-9.745, 1.877, 16.693], [-7.007, 3.021, 16.706], [-4.321, 4.103, 16.783], [-1.708, 5.027, 17.022], [-4.338, 6.807, 16.779], [-1.673, 2.33, 16.879], [-12.367, 3.422, 16.613], [-12.465, 6.153, 17.033], [-11.058, 5.392, 19.311], [-8.38, 6.504, 19.226], [-11.063, 2.663, 19.209], [-8.329, 3.781, 19.246], [-5.663, 4.867, 19.228], [-3.022, 5.973, 19.264], [-5.697, 2.157, 19.196], [-3.013, 3.249, 19.224], [-0.277, 4.304, 19.273], [-0.322, 1.596, 19.267], [-9.72, 4.596, 21.632], [-7.028, 5.683, 21.632], [-9.72, 1.879, 21.632], [-7.028, 2.966, 21.632], [-4.336, 4.053, 21.632], [-1.645, 5.14, 21.632], [-4.336, 6.77, 21.632], [-1.645, 2.422, 21.632], [-12.411, 3.509, 21.632], [-12.411, 6.227, 21.632], [-11.065, 5.412, 23.962], [-8.374, 6.498, 23.962], [-11.065, 2.694, 23.962], [-8.374, 3.781, 23.962], [-5.682, 4.868, 23.962], [-2.99, 5.955, 23.962], [-5.682, 2.151, 23.962], [-2.99, 3.238, 23.962], [-0.299, 4.325, 23.962], [-0.299, 1.607, 23.962]]}, "notes_on_the_results": {"known_limit": "The size of a negative barrier is unsure. Such a value says only that this method finds no barrier, with r²SCAN+rVV10's Fermi level above even HSE06's bulk conduction edge. Electrons can then enter the ceramic and bend its bands over 1 to 3 nm, so the value depends on the depth at which it's read, which here is the middle of a thin slab. On TiO₂ and titanates, and less so on NaTaO₃ and WO₃, a negative value may come more from the line-up than from bending, as it depends on which atoms place the edge. Which atoms place the edge correctly wasn't established."}, "run_times": ["search of a film's placings with PET-MAD (100 atoms): 98 s on 16 vCPUs (AMD EPYC).", "r²SCAN+rVV10 relaxation of a slab, 5 runs (40 to 100 atoms): 24 to 496 s each on 16 vCPUs (AMD EPYC, Intel Xeon).", "r²SCAN+rVV10 levels of a slab (100 atoms): 72 s on 16 vCPUs (Intel Xeon)."]}